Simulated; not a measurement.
{"material": "NbPtSi on β-Ga₂O₃(100)", "family": "contacts to zinc oxide and gallium oxide", "design": {"semiconductor": "beta-Ga2O3", "face": "(100)", "contact": "NbPtSi"}, "name": "NbPtSi on β-Ga₂O₃(100)", "semiconductor": "beta-Ga2O3", "semiconductor_face": "(100)", "contact": "NbPtSi", "contact_structure": "relaxed from COD 1522281", "contact_space_group": "Pnma", "spin": "none, so any magnetic order is left out", "terminating_element": null, "segregated_element": null, "method": "Periodic cells of alternating semiconductor and contact, each with two interfaces and its own orientation of the contact, which takes the strain. The learned potential PET-MAD chose each cell's endings and arrangement. The DFT code then relaxed all but the semiconductor's middle in r²SCAN (PAW, 480 eV). A barrier joins r²SCAN's Fermi level to the bulk's HSE06 band edges through the electrostatic potential in that middle. It and the interface energy are means of the cell's two interfaces. The interface energy is against the bulk semiconductor and the strained contact, whose strain energy is the learned potential's, at the chemical potentials given, and against the pure element for any added atoms. A relaxation has settled once its forces are under 0.12 eV/Å and the next step promises under 0.03 eV, or once they are under 0.35 eV/Å and two steps have gained under 0.03 eV.", "check_against_measurements": {"summary": "This method failed its comparison with measurements on such contacts. Against published electron barriers of 28 contacts on ZnO and β-Ga₂O₃, it was 0.57 eV off (root mean square), and 0.28 eV too low on average. The difference between two contacts was 0.75 eV off, which is worse than the 0.25 eV of predicting none, as it makes barriers vary with the metal far more than measured ones do. Compounds and interface energies are unchecked. That comparison came before the search was made to favour stoichiometric faces, and a rerun of most of its cases was still worse than predicting none. The calculated gaps of ZnO and β-Ga₂O₃ are only 2.50 and 4.19 eV, against a measured 3.35 (as quoted in Allen's thesis, University of Canterbury, 2008) and 4.88 (as quoted by Mock et al., Physical Review B 96, 245205, 2017), so hole barriers are probably too low. So these values are this method's, and aren't known to be a real contact's.", "properties": {}}, "notes": ["with one cell, the barrier is that of the arrangement found, and another search could give a different one", "every interface is clean and at 0 K; the search lets the outer 3 to 4 Å of each crystal mix, which for a reactive metal can take up most or all of the contact, as that may be only 11 Å thick", "the search is short and can miss the lowest arrangement, and the barriers have no image lowering or band bending", "the k-mesh is shifted to leave out the zone's centre, so states at a band's very edge aren't sampled; a negative barrier means that the Fermi level lies in the band, and its size is rough"], "caution": "Some of these results are doubtful; see the notes after them.", "electron_barrier_eV": 0.45, "hole_barrier_eV": 3.74, "hse06_band_gap_eV": 4.19, "interface_energy_J_per_m2": 0.43, "values_are": "means over the cells", "cells_without_a_result": 0, "barrier_standard_error_eV": 0.37, "barrier_standard_error_is": "from the difference between a cell's two interfaces", "chemical_potentials_against_the_elements_eV": {"Ga": -2.61, "O": -1.74, "Nb": -0.86, "Pt": -0.86, "Si": -0.86}, "cells": [{"contact_face": "(001)", "contact_strains_percent": [1.4, -6.0], "area_angstrom2": 70.6, "formula": "Ga70Nb21O113Pt18Si19", "electron_barrier_eV": 0.45, "hole_barrier_eV": 3.74, "interface_energy_J_per_m2": 0.43, "rough_electron_barriers_at_the_semiconductors_upper_and_lower_faces_from_the_field_in_its_middle_eV": [0.07, 0.82], "k_mesh": [4, 2, 1], "largest_force_eV_per_angstrom": 0.126, "relaxation_settled": true, "thickest_mixed_layer_angstrom": 1.2, "contact_atoms": 58, "contact_atoms_over_3.6_angstrom_from_the_semiconductors": 31, "structure_from_the_learned_potential": {"lattice_angstrom": [[6.077, 0.0, 0.0], [0.0, 11.616, 0.0], [-0.377, 2.215, 40.578]], "species": ["Nb", "Nb", "Nb", "Si", "Si", "Si", "Pt", "Pt", "Pt", "Pt", "Pt", "Pt", "Si", "Si", "Nb", "Si", "Nb", "O", "Nb", "O", "Si", "Ga", "O", "O", "Ga", "O", "O", "O", "O", "Ga", "O", "O", "Ga", "O", "O", "O", "Ga", "Ga", "O", "O", "O", "Ga", "Ga", "Ga", "Ga", "Ga", "O", "O", "O", "O", "O", "O", "O", "O", "Ga", "Ga", "Ga", "Ga", "Ga", "Ga", "Ga", "Ga", "O", "O", "O", "O", "O", "O", "O", "O", "O", "O", "O", "O", "O", "O", "O", "O", "Ga", "Ga", "Ga", "Ga", "Ga", "Ga", "Ga", "Ga", "O", "O", "O", "O", "O", "O", "O", "O", "Ga", "Ga", "Ga", "Ga", "Ga", "Ga", "Ga", "Ga", "O", "O", "O", "O", "O", "O", "O", "O", "O", "O", "O", "O", "O", "O", "O", "O", "Ga", "Ga", "Ga", "Ga", "Ga", "Ga", "Ga", "Ga", "O", "O", "O", "O", "O", "O", "O", "O", "Ga", "Ga", "Ga", "Ga", "Ga", "Ga", "Ga", "Ga", "O", "O", "O", "O", "O", "O", "O", "O", "O", "O", "O", "O", "O", "O", "O", "O", "Ga", "Ga", "Ga", "Ga", "Ga", "Ga", "Ga", "Ga", "O", "O", "O", "O", "O", "O", "O", "O", "Ga", "Ga", "Ga", "Ga", "O", "Ga", "Ga", "Ga", "O", "Ga", "O", "O", "O", "O", "O", "O", "O", "O", "O", "Ga", "O", "O", "O", "Ga", "O", "Nb", "Nb", "Ga", "O", "Nb", "O", "Nb", "Nb", "Nb", "Si", "Si", "Si", "Pt", "Pt", "Pt", "Pt", "Pt", "Pt", "Si", "Si", "Si", "Nb", "Nb", "Nb", "Nb", "Nb", "Nb", "Si", "Si", "Si", "Pt", "Pt", "Pt", "Pt", "Pt", "Pt", "Si", "Si", "Si", "Nb", "Nb", "Nb"], "cartesian_positions_angstrom": [[2.462, 8.02, -17.893], [2.433, 4.143, -17.931], [2.341, 0.332, -17.824], [4.224, 2.199, -17.583], [4.187, 6.112, -17.444], [4.086, 9.972, -17.279], [0.407, 9.943, -17.127], [0.483, 6.04, -17.127], [0.482, 2.246, -17.071], [4.692, 4.133, -16.067], [4.799, 0.275, -16.078], [4.659, 8.059, -15.805], [0.96, 7.981, -15.781], [0.948, 4.227, -15.6], [2.711, 2.343, -15.46], [1.06, 0.15, -15.4], [2.715, 6.076, -15.271], [1.778, 10.386, -14.573], [3.545, 10.117, -14.268], [1.659, 1.18, -14.144], [4.586, 4.045, -13.685], [4.647, 7.432, -13.271], [3.334, 2.936, -13.457], [3.972, 5.596, -13.42], [1.591, 7.438, -13.145], [3.92, 11.419, -13.04], [3.183, 8.674, -12.874], [5.854, 3.514, -12.879], [0.064, 8.472, -12.805], [2.942, 1.291, -12.628], [1.761, 1.54, -11.188], [1.658, 7.335, -11.142], [5.913, 3.169, -11.013], [4.417, 1.7, -11.093], [4.56, 7.393, -11.113], [1.598, 10.03, -10.947], [0.047, 8.85, -10.898], [3.124, 8.83, -10.822], [1.474, 4.197, -10.867], [4.625, 10.048, -10.84], [4.375, 4.301, -10.82], [2.961, 3.089, -10.56], [4.606, 0.105, -10.056], [1.495, 5.851, -10.022], [1.588, 11.624, -10.024], [4.501, 5.936, -9.98], [0.059, 0.152, -9.052], [3.096, 0.099, -9.002], [6.052, 5.9, -9.01], [6.019, 2.881, -8.997], [2.985, 5.89, -8.959], [0.062, 8.654, -8.963], [3.084, 8.654, -8.918], [2.975, 2.852, -8.753], [4.621, 8.734, -7.893], [1.561, 8.719, -7.877], [4.564, 2.931, -7.832], [1.395, 2.928, -7.823], [0.029, 11.564, -7.054], [3.07, 11.556, -7.056], [6.052, 5.778, -7.039], [3.009, 5.74, -7.028], [4.604, 10.354, -7.05], [1.548, 10.354, -7.058], [4.547, 4.552, -7.001], [1.463, 4.547, -6.989], [4.566, 7.164, -6.894], [4.58, 1.34, -6.883], [1.493, 1.339, -6.878], [1.515, 7.157, -6.878], [-0.008, 5.965, -5.053], [0.007, 0.144, -5.063], [3.035, 5.958, -5.064], [3.046, 0.145, -5.079], [0.0, 8.578, -4.931], [0.0, 2.77, -4.931], [3.038, 8.578, -4.931], [3.038, 2.77, -4.931], [1.519, 7.369, -4.864], [1.519, 1.561, -4.864], [4.557, 7.369, -4.864], [4.557, 1.561, -4.864], [0.0, 4.38, -4.054], [0.0, 10.188, -4.054], [3.038, 4.38, -4.054], [3.038, 10.188, -4.054], [1.519, 4.423, -3.02], [1.519, 10.231, -3.02], [4.557, 4.423, -3.02], [4.557, 10.231, -3.02], [1.519, 7.234, -2.931], [1.519, 1.426, -2.931], [4.557, 7.234, -2.931], [4.557, 1.426, -2.931], [3.038, 7.276, -1.897], [3.038, 1.469, -1.897], [0.0, 7.276, -1.897], [0.0, 1.469, -1.897], [1.519, 4.288, -1.087], [1.519, 10.096, -1.087], [4.557, 4.288, -1.087], [4.557, 10.096, -1.087], [3.038, 3.079, -1.02], [3.038, 8.886, -1.02], [0.0, 3.079, -1.02], [0.0, 8.886, -1.02], [3.038, 5.69, -0.913], [3.038, 11.498, -0.913], [0.0, 5.69, -0.913], [0.0, 11.498, -0.913], [1.519, 4.504, 0.913], [1.519, 10.312, 0.913], [4.557, 4.504, 0.913], [4.557, 10.312, 0.913], [1.519, 7.116, 1.02], [1.519, 1.308, 1.02], [4.557, 7.116, 1.02], [4.557, 1.308, 1.02], [3.038, 5.907, 1.087], [3.038, 0.099, 1.087], [0.0, 5.907, 1.087], [0.0, 0.099, 1.087], [1.519, 2.918, 1.897], [1.519, 8.726, 1.897], [4.557, 2.918, 1.897], [4.557, 8.726, 1.897], [3.038, 2.961, 2.931], [3.038, 8.769, 2.931], [0.0, 2.961, 2.931], [0.0, 8.769, 2.931], [3.038, 5.772, 3.02], [3.038, 11.58, 3.02], [0.0, 5.772, 3.02], [0.0, 11.58, 3.02], [4.557, 5.814, 4.054], [4.557, 0.006, 4.054], [1.519, 5.814, 4.054], [1.519, 0.006, 4.054], [3.038, 2.826, 4.864], [3.038, 8.634, 4.864], [0.0, 2.826, 4.864], [0.0, 8.634, 4.864], [4.557, 1.616, 4.931], [4.557, 7.424, 4.931], [1.519, 1.616, 4.931], [1.519, 7.424, 4.931], [4.553, 4.239, 5.068], [4.566, 10.039, 5.079], [1.515, 4.239, 5.071], [1.52, 10.04, 5.078], [3.038, 3.061, 6.886], [6.067, 3.056, 6.894], [3.045, 8.838, 6.919], [0.002, 8.842, 6.929], [3.059, 11.427, 7.01], [6.057, 5.677, 7.007], [3.023, 5.66, 7.049], [0.005, 11.441, 7.035], [4.549, 4.458, 7.026], [1.496, 4.459, 7.028], [1.528, 10.243, 7.046], [4.572, 10.23, 7.062], [3.056, 1.452, 7.794], [0.008, 1.465, 7.841], [3.014, 7.276, 7.896], [-0.0, 7.266, 7.896], [1.552, 1.481, 8.845], [4.549, 1.465, 8.878], [4.545, 7.306, 8.968], [1.506, 7.272, 8.992], [4.545, 4.352, 9.001], [1.467, 4.381, 8.996], [1.557, 10.085, 9.013], [4.582, 10.1, 9.083], [3.006, 4.482, 9.941], [0.058, 10.065, 10.054], [6.043, 4.287, 10.048], [3.042, 10.252, 10.058], [0.028, 2.616, 10.769], [4.564, 1.452, 10.774], [1.531, 1.469, 10.75], [4.531, 7.303, 10.852], [3.02, 0.27, 10.905], [1.479, 7.158, 10.936], [3.021, 6.013, 10.995], [0.076, 8.493, 11.059], [0.14, 0.034, 11.044], [2.969, 2.93, 11.058], [6.022, 5.843, 11.129], [2.993, 8.693, 11.225], [4.659, 1.313, 12.687], [5.0, 3.99, 12.679], [4.631, 7.444, 12.813], [3.06, 3.471, 12.908], [4.821, 10.068, 13.031], [1.147, 6.893, 13.159], [1.116, 1.679, 13.124], [3.241, 9.05, 13.106], [1.439, 10.007, 13.243], [6.01, 11.629, 13.228], [5.456, 5.705, 13.332], [0.062, 8.61, 13.501], [3.506, 5.548, 14.054], [5.502, 2.499, 14.146], [2.914, 0.254, 14.416], [2.079, 2.265, 14.988], [1.98, 6.565, 15.162], [1.98, 10.218, 15.376], [3.752, 4.485, 15.445], [3.757, 8.381, 15.614], [3.861, 0.516, 15.747], [6.083, 8.336, 15.947], [0.108, 4.593, 15.739], [0.107, 0.493, 15.981], [4.331, 2.552, 16.927], [4.249, 6.38, 16.979], [4.255, 10.233, 17.091], [0.628, 2.557, 17.219], [0.549, 6.41, 17.405], [0.554, 10.228, 17.534], [2.33, 0.593, 17.895], [2.322, 4.466, 17.66], [2.31, 8.318, 17.836], [5.381, 0.608, 18.947], [5.413, 4.441, 18.852], [5.377, 8.311, 18.94], [3.631, 2.522, 19.27], [3.648, 6.367, 19.304], [3.645, 10.286, 19.419], [1.241, 2.536, 19.657], [1.265, 6.363, 19.725], [1.257, 10.281, 19.84], [3.136, 0.625, 20.835], [3.101, 4.434, 20.669], [3.122, 8.304, 20.758], [0.742, 0.629, 21.175], [0.734, 4.435, 21.161], [0.73, 8.303, 21.153], [5.064, 2.54, 21.516], [5.059, 6.362, 21.555], [5.043, 10.243, 21.667]]}, "structure_relaxed_in_r2scan": {"lattice_angstrom": [[6.077, 0.0, 0.0], [0.0, 11.616, 0.0], [-0.424, 2.369, 40.689]], "species": ["Nb", "Nb", "Nb", "Si", "Si", "Si", "Pt", "Pt", "Pt", "Pt", "Pt", "Pt", "Si", "Si", "Nb", "Si", "Nb", "O", "Nb", "O", "Si", "Ga", "O", "O", "Ga", "O", "O", "O", "O", "Ga", "O", "O", "Ga", "O", "O", "O", "Ga", "Ga", "O", "O", "O", "Ga", "Ga", "Ga", "Ga", "Ga", "O", "O", "O", "O", "O", "O", "O", "O", "Ga", "Ga", "Ga", "Ga", "Ga", "Ga", "Ga", "Ga", "O", "O", "O", "O", "O", "O", "O", "O", "O", "O", "O", "O", "O", "O", "O", "O", "Ga", "Ga", "Ga", "Ga", "Ga", "Ga", "Ga", "Ga", "O", "O", "O", "O", "O", "O", "O", "O", "Ga", "Ga", "Ga", "Ga", "Ga", "Ga", "Ga", "Ga", "O", "O", "O", "O", "O", "O", "O", "O", "O", "O", "O", "O", "O", "O", "O", "O", "Ga", "Ga", "Ga", "Ga", "Ga", "Ga", "Ga", "Ga", "O", "O", "O", "O", "O", "O", "O", "O", "Ga", "Ga", "Ga", "Ga", "Ga", "Ga", "Ga", "Ga", "O", "O", "O", "O", "O", "O", "O", "O", "O", "O", "O", "O", "O", "O", "O", "O", "Ga", "Ga", "Ga", "Ga", "Ga", "Ga", "Ga", "Ga", "O", "O", "O", "O", "O", "O", "O", "O", "Ga", "Ga", "Ga", "Ga", "O", "Ga", "Ga", "Ga", "O", "Ga", "O", "O", "O", "O", "O", "O", "O", "O", "O", "Ga", "O", "O", "O", "Ga", "O", "Nb", "Nb", "Ga", "O", "Nb", "O", "Nb", "Nb", "Nb", "Si", "Si", "Si", "Pt", "Pt", "Pt", "Pt", "Pt", "Pt", "Si", "Si", "Si", "Nb", "Nb", "Nb", "Nb", "Nb", "Nb", "Si", "Si", "Si", "Pt", "Pt", "Pt", "Pt", "Pt", "Pt", "Si", "Si", "Si", "Nb", "Nb", "Nb"], "cartesian_positions_angstrom": [[2.409, 7.969, -17.99], [2.355, 4.015, -17.966], [2.31, 0.236, -17.893], [4.153, 2.102, -17.626], [4.11, 6.026, -17.515], [4.049, 9.906, -17.418], [0.373, 9.92, -17.197], [0.417, 5.954, -17.171], [0.384, 2.149, -17.148], [4.658, 4.062, -16.088], [4.658, 0.151, -16.067], [4.618, 8.016, -15.966], [0.924, 7.919, -15.906], [0.88, 4.139, -15.628], [2.673, 2.374, -15.485], [0.894, 0.187, -15.439], [2.682, 5.953, -15.325], [1.691, 10.468, -14.619], [3.457, 10.23, -14.257], [1.414, 1.261, -14.2], [4.532, 4.007, -13.713], [4.618, 7.445, -13.569], [3.276, 2.899, -13.429], [3.956, 5.574, -13.44], [1.57, 7.386, -13.181], [3.64, 11.45, -12.909], [3.184, 8.627, -12.942], [5.809, 3.534, -12.876], [0.0, 8.355, -12.831], [2.586, 1.308, -12.726], [1.698, 1.516, -11.128], [1.652, 7.288, -11.155], [5.902, 3.16, -11.018], [4.469, 1.748, -10.967], [4.55, 7.448, -10.94], [1.558, 9.966, -10.949], [-0.008, 8.772, -10.918], [3.119, 8.794, -10.857], [1.489, 4.145, -10.842], [4.616, 10.047, -10.848], [4.389, 4.318, -10.758], [3.008, 3.048, -10.548], [4.593, 0.102, -10.071], [1.508, 5.812, -10.029], [1.562, 11.554, -10.016], [4.507, 5.941, -9.924], [0.041, 0.111, -9.024], [3.076, 0.077, -8.998], [6.08, 5.882, -8.974], [6.039, 2.904, -8.929], [2.97, 5.883, -8.919], [0.053, 8.671, -8.935], [3.057, 8.688, -8.905], [2.984, 2.867, -8.722], [4.599, 8.737, -7.908], [1.546, 8.723, -7.871], [4.573, 2.938, -7.819], [1.412, 2.936, -7.798], [0.017, 11.556, -7.057], [3.062, 11.55, -7.059], [6.062, 5.773, -7.031], [3.01, 5.739, -7.013], [4.588, 10.343, -7.012], [1.538, 10.351, -7.014], [4.55, 4.554, -6.952], [1.474, 4.541, -6.916], [4.561, 7.162, -6.876], [4.57, 1.335, -6.86], [1.496, 1.33, -6.851], [1.514, 7.158, -6.848], [-0.01, 5.976, -5.021], [0.002, 0.154, -5.033], [3.04, 5.97, -5.029], [3.046, 0.154, -5.047], [0.0, 8.578, -4.931], [0.0, 2.77, -4.931], [3.038, 8.578, -4.931], [3.038, 2.77, -4.931], [1.519, 7.369, -4.864], [1.519, 1.561, -4.864], [4.557, 7.369, -4.864], [4.557, 1.561, -4.864], [0.0, 4.38, -4.054], [0.0, 10.188, -4.054], [3.038, 4.38, -4.054], [3.038, 10.188, -4.054], [1.519, 4.423, -3.02], [1.519, 10.231, -3.02], [4.557, 4.423, -3.02], [4.557, 10.231, -3.02], [1.519, 7.234, -2.931], [1.519, 1.426, -2.931], [4.557, 7.234, -2.931], [4.557, 1.426, -2.931], [3.038, 7.276, -1.897], [3.038, 1.469, -1.897], [0.0, 7.276, -1.897], [0.0, 1.469, -1.897], [1.519, 4.288, -1.087], [1.519, 10.096, -1.087], [4.557, 4.288, -1.087], [4.557, 10.096, -1.087], [3.038, 3.079, -1.02], [3.038, 8.886, -1.02], [0.0, 3.079, -1.02], [0.0, 8.886, -1.02], [3.038, 5.69, -0.913], [3.038, 11.498, -0.913], [0.0, 5.69, -0.913], [0.0, 11.498, -0.913], [1.519, 4.504, 0.913], [1.519, 10.312, 0.913], [4.557, 4.504, 0.913], [4.557, 10.312, 0.913], [1.519, 7.116, 1.02], [1.519, 1.308, 1.02], [4.557, 7.116, 1.02], [4.557, 1.308, 1.02], [3.038, 5.907, 1.087], [3.038, 0.099, 1.087], [0.0, 5.907, 1.087], [0.0, 0.099, 1.087], [1.519, 2.918, 1.897], [1.519, 8.726, 1.897], [4.557, 2.918, 1.897], [4.557, 8.726, 1.897], [3.038, 2.961, 2.931], [3.038, 8.769, 2.931], [0.0, 2.961, 2.931], [0.0, 8.769, 2.931], [3.038, 5.772, 3.02], [3.038, 11.58, 3.02], [0.0, 5.772, 3.02], [0.0, 11.58, 3.02], [4.557, 5.814, 4.054], [4.557, 0.006, 4.054], [1.519, 5.814, 4.054], [1.519, 0.006, 4.054], [3.038, 2.826, 4.864], [3.038, 8.634, 4.864], [0.0, 2.826, 4.864], [0.0, 8.634, 4.864], [4.557, 1.616, 4.931], [4.557, 7.424, 4.931], [1.519, 1.616, 4.931], [1.519, 7.424, 4.931], [4.553, 4.231, 5.034], [4.566, 10.032, 5.048], [1.514, 4.232, 5.038], [1.52, 10.033, 5.048], [3.034, 3.06, 6.857], [6.072, 3.06, 6.857], [3.039, 8.834, 6.888], [0.0, 8.838, 6.896], [3.061, 11.435, 6.967], [6.051, 5.696, 6.953], [3.019, 5.676, 6.989], [0.012, 11.451, 6.988], [4.546, 4.468, 7.011], [1.49, 4.472, 7.015], [1.531, 10.247, 7.043], [4.576, 10.238, 7.058], [3.056, 1.449, 7.802], [0.029, 1.468, 7.839], [3.001, 7.272, 7.896], [-0.01, 7.266, 7.904], [1.558, 1.485, 8.836], [4.568, 1.487, 8.832], [4.53, 7.299, 8.947], [1.499, 7.265, 8.975], [4.545, 4.377, 8.946], [1.457, 4.403, 8.945], [1.555, 10.075, 8.976], [4.587, 10.077, 9.021], [3.002, 4.467, 9.895], [0.052, 10.079, 10.036], [6.036, 4.295, 10.022], [3.052, 10.23, 10.021], [0.035, 2.643, 10.734], [4.589, 1.45, 10.754], [1.555, 1.467, 10.804], [4.515, 7.308, 10.861], [3.06, 0.257, 10.804], [1.455, 7.143, 10.976], [3.0, 6.005, 10.954], [0.066, 8.482, 10.982], [0.106, 0.06, 10.955], [2.999, 2.916, 10.956], [5.987, 5.839, 11.092], [3.012, 8.703, 11.189], [4.706, 1.331, 12.643], [4.862, 4.007, 12.692], [4.613, 7.446, 12.804], [2.781, 3.704, 12.774], [4.929, 10.11, 12.934], [1.093, 6.934, 13.109], [1.389, 1.434, 12.837], [3.312, 9.165, 13.095], [1.471, 10.009, 13.191], [6.139, 11.724, 13.228], [5.422, 5.687, 13.358], [0.06, 8.64, 13.465], [3.454, 5.619, 14.101], [4.926, 2.511, 14.207], [2.98, 0.273, 14.453], [2.066, 2.278, 14.831], [1.883, 6.589, 15.175], [1.906, 10.234, 15.313], [3.634, 4.52, 15.48], [3.69, 8.426, 15.602], [3.761, 0.514, 15.885], [5.994, 8.326, 15.91], [-0.011, 4.561, 15.698], [0.019, 0.546, 15.966], [4.261, 2.591, 16.972], [4.167, 6.431, 17.015], [4.205, 10.229, 17.156], [0.563, 2.576, 17.226], [0.444, 6.419, 17.421], [0.495, 10.258, 17.493], [2.216, 0.651, 17.919], [2.213, 4.505, 17.664], [2.221, 8.346, 17.825], [5.317, 0.652, 19.003], [5.317, 4.501, 18.925], [5.317, 8.319, 19.008], [3.5, 2.589, 19.279], [3.515, 6.416, 19.304], [3.546, 10.313, 19.424], [1.132, 2.6, 19.728], [1.177, 6.414, 19.758], [1.176, 10.301, 19.831], [3.017, 0.67, 20.818], [3.005, 4.506, 20.744], [2.982, 8.36, 20.796], [0.653, 0.655, 21.229], [0.639, 4.506, 21.228], [0.647, 8.356, 21.241], [4.926, 2.591, 21.516], [4.932, 6.466, 21.556], [4.924, 10.297, 21.663]]}}], "notes_on_the_results": {"known_limit": "This design's search didn't favour stoichiometric faces.", "notes": ["in cell 1 one or more of the contact's atoms have at least four O neighbours, as in their oxide, which the mixed layer's thickness can miss; the barrier is that of this reacted interface", "in cell 1 the two interfaces together hold much more O than the semiconductor's formula gives, as the search could add and remove atoms; a real contact with less O to draw on could have another barrier", "the chemical potentials given are in the middle of the range that the two crystals allow; the search could add or remove atoms at those, as if from a reservoir, and the interface energy includes what that gained; had the two crystals been their only source, with pure elements left over, the same cells would give about 2.5 J/m², or less if those elements reacted in turn", "at electron barriers under 0.31 eV the Fermi level is inside r²SCAN's own conduction band, whose electrons may hold the barrier up", "the valence edge is the highest level on the k-mesh, without spin–orbit coupling, so the gap and the hole barrier may be a little over this method's converged values"]}, "run_times": ["structure search with the learned potential PET-MAD (241 atoms): 1,033 s on 16 vCPUs (Intel Xeon).", "r²SCAN relaxation (241 atoms): 941 s on 16 vCPUs (AMD EPYC).", "r²SCAN single point (241 atoms): 651 s on 16 vCPUs (AMD EPYC)."]}